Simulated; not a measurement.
{"formula": "Li4CrGeO6", "space_group": "C2", "property": "band gap", "method": {"name": "HSE06, without phonons or spin–orbit coupling", "program": "dft", "known_error": "In our tests on 44 magnetic insulators of 3d metals, HSE06 missed the measured gap, mostly an edge of absorption, by 0.7 eV on average, and was usually too wide."}, "notes": ["Coordinates of k are in the reciprocal axes of the conventional cell.", "The remaining notes are on the crystal's structure and ground state.", "r²SCAN+U can choose the wrong magnetic order, or give one to a crystal that really has none."], "caution": "The crystal's structure or ground state is in some doubt; see the notes after the results.", "structure": {"cell": {"a": 5, "b": 8.515, "c": 5.052, "beta": 110.17}, "sites": [["Li", "2a", 0, 0, 0], ["Li", "2a", 0, 0.3174, 0], ["Li", "2a", 0, 0.6722, 0], ["Li", "2b", 0, 0.168, 0.5], ["Cr", "2b", 0, 0.837, 0.5], ["Ge", "2b", 0, 0.4955, 0.5], ["O", "4c", 0.2141, 0.6604, 0.7248], ["O", "4c", 0.2441, 0.4804, 0.2769], ["O", "4c", 0.2495, 0.3438, 0.7259]], "relaxed_in": "r²SCAN+U (U = 1 eV on Cr)", "starting_structure": "a calculated one from the Open Quantum Materials Database"}, "values": {"band_gap_eV": 2.46, "gap_type": "direct", "valence_top_at": "zone-boundary point k = (0, 1, 0)", "conduction_bottom_at": "zone-boundary point k = (0, 1, 0)", "least_direct_gap_eV": 2.46, "sizes_of_the_largest_moments_within_atomic_spheres_μB": {"Cr": 1.68}}, "ground_state": {"method": "r²SCAN+U", "program": "dft", "energy_above_hull_meV_per_atom": 18, "band_gap_eV": 0.85, "magnetic_order": "ferromagnetic", "kind_of_order_is_decided_in_this_method": false}, "notes_on_the_results": {"notes": ["Both edges belong to the majority spin.", "The remaining notes are on the crystal's structure and ground state.", "The magnetic order is undecided, since the lowest states are too close to rank with confidence.", "The gap depends on the order: in r²SCAN+U and on the same k-points, another state, with opposed spins and no net moment, has a gap that is 0.23 eV wider."]}, "run_times": {"this_property": ["HSE06 single point with band energies (12 atoms, 84 k-points, bands at 5 k-points, spin-polarised): 40 s on 16 vCPUs (Intel Xeon)."]}}